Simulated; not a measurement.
{"formula": "Cu2MgSiS4", "space_group": "I-42m", "property": "band gap under pressure", "method": {"name": "r²SCAN, from cells of slightly less and more volume with the shape and atoms relaxed, at 0 K", "program": "dft", "known_error": "In our tests of r²SCAN on nine mostly stiff crystals without moments, the gap's dE/d ln V was on average 1.0 eV from the measured one and its dE/dP 7 meV per GPa, though a soft crystal's error per GPa can be many times that."}, "notes": ["The remaining notes are on the crystal's structure and ground state.", "r²SCAN puts Cu's and Ag's filled d levels too high, so such a compound's gap is typically 0.6 to 1.1 eV too narrow, and can close."], "values": {"gap_slope_with_pressure_meV_per_GPa": 68.8, "gap_slope_with_log_volume_eV": -5.59, "least_direct_gap_slope_with_log_volume_eV": -5.59, "hydrostatic_bulk_modulus_GPa": 81.2}, "structure": {"cell": {"a": 5.391, "c": 10.228}, "sites": [["Cu", "4d", 0, 0.5, 0.25], ["Mg", "2a", 0, 0, 0], ["Si", "2b", 0, 0, 0.5], ["S", "8i", 0.2249, 0.2249, 0.3742]], "relaxed_in": "r²SCAN", "starting_structure": "a calculated one from the Open Quantum Materials Database"}, "ground_state": {"method": "r²SCAN", "program": "dft", "energy_above_hull_meV_per_atom": 3, "band_gap_eV": 2.12, "magnetic_order": "none"}, "notes_on_the_results": {"notes": ["With 2% less and more volume (steps of 0.02 in ln V), and the shape and atoms relaxed, the pressure changes by +1.70 and −1.55 GPa, which is a bulk modulus of 81.2 GPa. Each 1% of volume changes a by 0.29% and c by 0.43%.", "The r²SCAN gap changes by +112 meV when squeezed and by −112 meV when stretched, so dE/d ln V is −5.59 eV and dE/dP is 68.8 meV per GPa.", "The gap stays direct, so the least direct gap has nearly the same slope."]}, "run_times": {"this_property": ["r²SCAN relaxation in a fixed cell, 5 runs (8 atoms, 245 k-points): from 12 s (1 step) to 23 s (3 steps) on 4 vCPUs (AMD EPYC), summing to 88 s.", "r²SCAN single point with band energies, 3 runs (8 atoms, 75 k-points, bands at 40 k-points): 11 to 12 s each on 4 vCPUs (AMD EPYC), summing to 34 s.", "Together these used 8.1 vCPU-minutes."]}}